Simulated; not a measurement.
{"formula": "Y2FeIrAl4", "space_group": "Amm2", "property": "electric field gradients and quadrupole couplings", "method": {"name": "r²SCAN", "program": "dft", "known_error": "These runs use the DFT code's usual PAW data, as the ground state did."}, "notes": ["The gradients are for atoms at rest. Vzz is the tensor's principal value of largest size. A coupling is the size of eQVzz/h, for the isotope's tabulated quadrupole moment Q (Stone, IAEA, INDC(NDS)-0833, 2021). A site's number counts its element's sites in the structure's order.", "Spin–orbit coupling is left out, which can move the gradients at and beside Ir. In our tests it moved some heavy elements' by next to nothing, and Bi's in Bi₂Se₃ by over half.", "The gradients are those of the magnetic state, whose order, uneven filling of the orbitals or slight distortion can give a site a gradient or an asymmetry that the structure's symmetry forbids. Where it makes a site's atoms differ, the largest is given. An NQR line leaves out the hyperfine field of that order, which would split it.", "The remaining notes are on the crystal's structure and ground state.", "r²SCAN puts the magnetic metals Cr, Fe and Co too low in energy beside many of their compounds, so one that has been made can seem unstable, most of all where that element is among its competing phases.", "A non-collinear magnetic order, of which none was calculated, may be lower.", "r²SCAN can give a metal moments that are too large, or that the real one lacks, and can choose the wrong order."], "caution": "Some of these results are doubtful; see the notes after them.", "values": {"sites": {"Y1": {"Vzz_1e21_V_per_m2": 6.31, "asymmetry": 0.68}, "Y2": {"Vzz_1e21_V_per_m2": -10.1, "asymmetry": 0.49}, "Fe": {"Vzz_1e21_V_per_m2": -2.55, "asymmetry": 0.01}, "Ir": {"Vzz_1e21_V_per_m2": 5.49, "asymmetry": 0.49, "Vzz_axis": "along a", "isotope": "191Ir", "quadrupole_coupling_size_MHz": 108, "highest_NQR_line_MHz": 56.3}, "Al1": {"Vzz_1e21_V_per_m2": 2.28, "asymmetry": 0.34, "isotope": "27Al", "quadrupole_coupling_size_MHz": 8.08, "highest_NQR_line_MHz": 2.37}, "Al2": {"Vzz_1e21_V_per_m2": 2.68, "asymmetry": 0.0, "isotope": "27Al", "quadrupole_coupling_size_MHz": 9.5, "highest_NQR_line_MHz": 2.85}}}, "structure": {"cell": {"a": 7.033, "b": 4.118, "c": 10.345}, "sites": [["Y", "2a", 0, 0, 0], ["Y", "2b", 0.5, 0, 0.1323], ["Fe", "2a", 0, 0, 0.2774], ["Ir", "2b", 0.5, 0, 0.8534], ["Al", "4c", 0.1933, 0, 0.7201], ["Al", "4c", 0.3039, 0, 0.4119]], "relaxed_in": "r²SCAN", "starting_structure": "a calculated one from the Open Quantum Materials Database"}, "ground_state": {"method": "r²SCAN", "program": "dft", "energy_above_hull_meV_per_atom": 87, "magnetic_order": "antiferromagnetic"}, "notes_on_the_results": {"notes": ["At Ir, a coarser mesh of k-points changes the gradient by 9%.", "By Löwdin's projections in the DFT code, Ir's d orbitals hold 8.20 electrons, and dxy + dx²−y² − (dxz + dyz)/2 − dz² is +0.05, with z along the axis of Vzz. These counts move charge from anions to cations, so they compare only between sites with like neighbours, and to about 0.03 electron. A positive imbalance makes Vzz more positive, but uneven p orbitals, which aren't counted, often outweigh it.", "The gradient at Ir is less sure than the known error says.", "At Y1, Y2, Fe, Al1 and Al2, a coarser mesh of k-points may change the gradient by up to a quarter, or by 0.04 × 10²¹ V/m² where it is small."]}, "run_times": {"this_property": ["r²SCAN single point with electric field gradients (16 atoms, 648 k-points, spin-polarised): 2.4 min on 16 vCPUs (Intel Xeon).", "r²SCAN single point with electric field gradients on a coarser k-mesh as a check (16 atoms, 288 k-points, spin-polarised): 12 min on 4 vCPUs (Intel Xeon).", "r²SCAN single point (16 atoms, 288 k-points, spin-polarised): 33 s on 16 vCPUs (AMD EPYC).", "Together these used 95 vCPU-minutes."]}}